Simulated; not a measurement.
{"title": "GaCH₃(g) → GaCH₃*, on AlN(11-20)", "sort": "adsorption of a growth species", "process": "epitaxy on AlN from the vapour, or its doping, pretreatment or contamination", "equation": "GaCH₃(g) → GaCH₃*", "surface": "AlN(11-20): the unreconstructed a-plane. It is clean. In the equation, * marks a group on the surface.", "molecules": ["monomethylgallium"], "series": [{"series": "adsorption of a growth species, as the crystal changes (reaction: GaCH₃(g) → GaCH₃*; face: (11-20); cover: none)", "what_changes": "the crystal", "here": "AlN"}, {"series": "adsorption of a growth species, as the face changes (reaction: GaCH₃(g) → GaCH₃*; crystal: AlN; cover: none)", "what_changes": "the face", "here": "(11-20)"}, {"series": "adsorption of a growth species, as the reaction changes (crystal: AlN; face: (11-20); cover: none)", "what_changes": "the reaction", "here": "GaCH₃(g) → GaCH₃*"}], "method": {"slab": "The slab has 5 atomic layers, and was built at the bulk's r²SCAN+rVV10 lattice constants. Its lowest layer is held, as is the underside's ending of H. The top's reconstruction and cover were chosen, and weren't tested against others. For this record DFT relaxed all but the 32 held atoms of the slab's 96 (Al₄₀N₄₀H₁₆), in a periodic cell of 10.75 by 9.95 Å at 90° (1.07 nm²) that is 25 Å high. Any DFT that went into making the slab beforehand, as for its lattice constants, was done in our DFT code, another plane-wave PAW code.", "dft": "Plane-wave PAW DFT in VASP 6.6.1, with a cutoff of 500 eV, a 2×2 mesh of k-points shifted from Γ by 0.5 and 0.5 of a step, Gaussian smearing of 0.02 eV and a dipole correction. Each gas is one molecule in a box, at the same cutoff. The PAW datasets are VASP's Al, C_GW_new, Ga_d, H_GW and N_GW_new, whose projectors are applied in real space on slabs. Structures were converged on r²SCAN+rVV10's own forces, to 0.03 eV/Å unless a doubt says otherwise, by our optimiser, in which a learned potential only chooses the next point. Each energy is then a single point from a fresh start, with its total moment held at a whole number. Where a closed shell on a slab had orbitals that polarise easily, or a narrow gap, a start with opposed moments was tried too, and a triplet if that won, if the gap was narrow or, in r²SCAN+rVV10, if one atom had filled and empty levels close together. A molecule with a small gap was tried at other total moments. Other methods began from r²SCAN+rVV10's moments, and on a slab kept an open shell's total. The lowest state is given, and that search can miss a lower one. The values in HSE06-D3(BJ), rev-vdW-DF2 and RPBE are such single points on r²SCAN+rVV10's structures, and not those methods' own minima or saddles. RPBE has no dispersion term, so can put a state that dispersion binds, as it does a large adsorbed molecule, far too high. Short launches in RPBE start each run, seed its spins, and print the charges of r²SCAN+rVV10's orbitals, which they then hold still. Their energies and forces, of which VASP can warn, aren't used.", "search": "Where a state's sites or forms were searched, that was done with the potential PET-MAD (PET-MAD-S 1.6, learned from r²SCAN without spin), with D3(BJ) added. DFT relaxed the lowest few, and its lowest is given, passing over any that were seen to have split or swapped atoms. A lower form may exist."}, "known_errors": ["This sort of step hasn't been checked against measurements. Where 17 of our saddles' energies from the gas were set against experiments, mostly for small molecules on silicon and metals, r²SCAN+rVV10 was off by 0.38 eV on average (70% of their mean size), and too low in 16. On the same structures the error was 0.30 eV (55%) in rev-vdW-DF2, 0.28 eV (51%) in RPBE. These checks, and any counts of repeated searches, are from calculations in our DFT code, another code. On our DFT code's structures for 81 cases, VASP's barriers and energies differed from that code's by a mean 0.016 eV in r²SCAN+rVV10 (1.4% of their mean size), by 0.009 eV or less in HSE06-D3(BJ) and RPBE (under 1%), and by 0.031 eV in rev-vdW-DF2 (3%). In the 38 quickest of 64 cases that were repeated whole, r²SCAN+rVV10's values differed by a median 0.013 eV (1%). But three of those searches ended with another path or site, and had values up to fourfold, or 1.5 eV, apart.", "In our DFT code, a finer k-mesh moved barriers and reaction energies by under 0.01 eV on average (under 1%), and by 0.17 eV at most.", "Energies are electronic ones, extrapolated to no smearing, with no zero-point, thermal or entropy terms and no spin–orbit coupling. They hold for this slab and coverage, and the slab's size wasn't varied for this case."], "values": [{"quantity": "adsorption energy", "definition": "The energy with the molecule in the lowest place that was found, less that of the surface and the molecule apart, so it's negative where it binds. No path from the gas was calculated.", "eV": {"r²SCAN+rVV10": -2.57, "HSE06-D3(BJ)": -2.59, "rev-vdW-DF2": -2.24, "RPBE": -1.36}, "agreement": "The slab's 3 methods with dispersion agree on the sign, and span 0.35 eV, or 14% of r²SCAN+rVV10's value. RPBE, without dispersion, has the same sign as r²SCAN+rVV10."}], "notes": ["HSE06-D3(BJ)'s exact exchange is on VASP's coarser grid (PRECFOCK = Fast). "], "states": {"about": "All of these are r²SCAN+rVV10's, unless a key names another method. An atom's number is its place in the cell, and a bonded neighbour is any atom within about 1.3 times the sum of the covalent radii, which at a saddle can be a mere contact. A slab's gap and edges are those of the whole thin slab at its k-points, surface states and underside included, so they aren't the material's own. Those points omit Γ, so they can overstate even the slab's gap, and serve only to compare states. Where a molecule has no bound empty level, its LUMO is a state of its box. The dipole is the whole cell's, and is positive where its positive end is on top. Bader's charges are from VASP's smooth valence density, in basins that critic2 found, and in tests lay up to 0.23 e from those of our DFT code (about 6% of Si's, and 10% of H's). ", "each": [{"state": "the surface", "formula": "Al₄₀N₄₀H₁₆", "forms_relaxed_by_dft": 1, "gap_eV": {"r²SCAN+rVV10": 4.03, "HSE06-D3(BJ)": 4.75}, "band_edges_from_the_vacuum_eV": {"r²SCAN+rVV10": {"highest_filled": -6.06, "lowest_empty": -2.03}, "HSE06-D3(BJ)": {"highest_filled": -6.55, "lowest_empty": -1.8}}, "dipole_e_Å": 0.78}, {"state": "GaCH₃ in the gas", "formula": "GaCH₃", "bonded_neighbours_Å": {"Ga1": "C2 2.02", "C2": "H5 1.10, H3 1.10, H4 1.10, Ga1 2.02"}, "bader_charges_e": {"Ga1": 0.5, "C2": -0.38}, "homo_lumo_gap_eV": {"r²SCAN+rVV10": 3.08, "HSE06-D3(BJ)": 3.62}}, {"state": "GaCH₃ on the surface", "formula": "Al₄₀GaCH₁₉N₄₀", "forms_relaxed_by_dft": 6, "bonded_neighbours_Å": {"Ga97": "N12 2.03, C98 2.19, Al14 2.61", "C98": "H99 1.09, H100 1.10, H101 1.11, Al10 2.13, Ga97 2.19"}, "bader_charges_e": {"Ga97": 0.47, "C98": -0.75}, "gap_eV": {"r²SCAN+rVV10": 3.11, "HSE06-D3(BJ)": 3.74}, "band_edges_from_the_vacuum_eV": {"r²SCAN+rVV10": {"highest_filled": -5.38, "lowest_empty": -2.27}, "HSE06-D3(BJ)": {"highest_filled": -5.7, "lowest_empty": -1.97}}, "dipole_e_Å": 0.95, "positions_Å": "Al10 6.19 4.96 13.49; N12 6.31 6.84 13.48; Al14 9.94 7.56 13.49; Ga97 7.88 6.57 14.74; C98 7.15 4.60 15.36; H99 8.15 4.40 15.73; H100 6.48 4.83 16.20; H101 6.85 3.59 15.01"}]}, "run_times": ["relaxations with the learned potential PET-MAD and D3(BJ) (101 atoms): 178 s on 8 vCPUs (Intel Xeon).", "r²SCAN+rVV10 relaxation in VASP, with the learned potential PET-MAD choosing the steps, 7 runs (96 to 101 atoms): 488 to 3,205 s each on 32 vCPUs (AMD EPYC, Intel Xeon).", "r²SCAN+rVV10 single point in VASP, after a rough start in RPBE, 7 runs (96 to 101 atoms): 248 to 447 s each on 32 vCPUs (AMD EPYC, Intel Xeon).", "rev-vdW-DF2 single point in VASP, after a rough start in RPBE, 2 runs (96 to 101 atoms): 381 to 496 s each on 16 vCPUs (AMD EPYC).", "RPBE single point in VASP, after a rough start in RPBE, 2 runs (96 to 101 atoms): 191 to 239 s each on 16 vCPUs (AMD EPYC).", "HSE06-D3(BJ) single point in VASP, after a rough start in RPBE, 2 runs (96 to 101 atoms): 1,533 to 1,668 s each on 32 vCPUs (AMD EPYC, Intel Xeon).", "r²SCAN+rVV10 relaxation of a molecule in VASP, with the learned potential PET-MAD choosing the steps (5 atoms): 1,376 s on 8 vCPUs (AMD EPYC).", "r²SCAN+rVV10 single point of a molecule in VASP, after a rough start in RPBE (5 atoms): 331 s on 8 vCPUs (AMD EPYC).", "rev-vdW-DF2 single point of a molecule in VASP, after a rough start in RPBE (5 atoms): 234 s on 8 vCPUs (AMD EPYC).", "RPBE single point of a molecule in VASP, after a rough start in RPBE (5 atoms): 148 s on 8 vCPUs (AMD EPYC).", "HSE06-D3(BJ) single point of a molecule in VASP, after a rough start in RPBE (5 atoms): 182 s on 8 vCPUs (AMD EPYC)."]}